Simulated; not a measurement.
{"formula": "Ca2BiVO6", "space_group": "Cmc2_1", "property": "surface energy and band edges", "of": {"face": "(0 1 0)", "termination": "half a plane of O, with VO at 0.77 Å beneath it as cut"}, "method": {"name": "r²SCAN on a slab, with HSE06 for the band edges that are marked so", "program": "dft", "known_error": "In our tests on ten faces, ionisation energies were on average 0.4 eV off in HSE06 and 0.8 in r²SCAN, and up to 1.1 and 1.7 too low (MgO), and seven faces' affinities 0.3 and 0.4 eV off on average, and up to 0.9 and 1.2; the surface energy is untested."}, "notes": ["The cut leaves half of one plane on each side, and a face that ends in a whole plane can have very different values.", "The slab is bare and stoichiometric. A learned potential (PET-OMat) chose its cut and starting positions, from which r²SCAN relaxed it, with its middle held. A reconstruction may have been missed."], "structure": {"cell": {"a": 8.877, "b": 11.937, "c": 5.545}, "sites": [["Ca", "8b", 0.1965, 0.1064, 0], ["Bi", "4a", 0, 0.4099, 0.0139], ["V", "4a", 0, 0.1836, 0.4523], ["O", "4a", 0, 0.0534, 0.3216], ["O", "4a", 0, 0.1825, 0.7621], ["O", "8b", 0.1525, 0.496, 0.7532], ["O", "8b", 0.1559, 0.2475, 0.3343]], "relaxed_in": "r²SCAN", "starting_structure": "a calculated one from the Materials Project", "slab": {"atoms": 60, "thickness_A": 17.9, "surface_cell": {"a": 5.54, "b": 8.88, "gamma": 90.0}}}, "values": {"surface_energy_J_per_m2": 0.62, "ionisation_energy_eV": 6.92, "electron_affinity_eV": 3.67, "ionisation_energy_hse06_eV": 7.39, "electron_affinity_hse06_eV": 3.19, "gap_at_face_eV": 3.25, "tensile_surface_stress_averaged_over_directions_N_per_m": 0.5, "outer_atoms_move_out_from_slab_middle_A": {"O": -0.25}}, "ground_state": {"method": "r²SCAN", "program": "dft", "energy_above_hull_meV_per_atom": 0, "magnetic_order": "none"}, "notes_on_the_results": {"notes": ["The cut breaks 8.1 Ca–O (2.37 Å) bonds per nm², besides 12.2 Bi–O (2.97 to 3.05 Å) contacts, for the two new faces together.", "The values leave out spin–orbit coupling, which takes the crystal's gap from 3.25 to 3.24 eV, and can move both band edges.", "The remaining notes are on the crystal's structure and ground state.", "Without spin–orbit coupling, a wide gap in r²SCAN of an oxide of Bi is typically within about 10% of the measured edge of absorption."]}, "run_times": {"this_property": ["The learned potential PET-OMat, first guess at the structure, which DFT may not use (20 atoms): 8 s on 4 vCPUs (AMD EPYC).", "The learned potential PET-OMat, screening and relaxations of candidate slabs, 3 runs (at most 128 atoms): from 2.8 min (1 face) to 11 min (12 faces) on 16 vCPUs (AMD EPYC), summing to 17 min.", "r²SCAN relaxation in a fixed cell (40 atoms, 9 k-points, cell with vacuum, 6 steps): 4 s on one H100 GPU.", "r²SCAN relaxation in a fixed cell (40 atoms, 6 k-points, cell with vacuum, 6 steps): 2.2 min on 4 vCPUs (Intel Xeon Platinum 8259CL).", "r²SCAN relaxation in a fixed cell (60 atoms, 6 k-points, cell with vacuum, 8 steps): 55 s on 16 vCPUs (Intel Xeon 6975P-C).", "r²SCAN single point, 6 runs: from 11 s (20 atoms, 48 k-points) to 1.9 min (40 atoms, 12 k-points, cell with vacuum) on 4 vCPUs, summing to 6.2 min.", "r²SCAN relaxation in a fixed cell, 3 runs (cell with vacuum): from 27 s (60 atoms, 6 k-points, 7 steps) to 58 s (100 atoms, 6 k-points, 6 steps) on 16 vCPUs (AMD EPYC), summing to 2.0 min.", "r²SCAN single point, 3 runs (cell with vacuum): from 31 s (60 atoms, 12 k-points) to 42 s (100 atoms, 8 k-points) on 16 vCPUs, summing to 1.9 min.", "r²SCAN single point, 3 runs (cell with vacuum): from 30 s (40 atoms, 6 k-points) to 38 s (60 atoms, 3 k-points) on 4 vCPUs (AMD EPYC), summing to 98 s.", "r²SCAN single point with band energies, 3 runs (cell with vacuum): from 63 s (60 atoms, 12 k-points, bands at 22 k-points) to 2.8 min (100 atoms, 8 k-points, bands at 18 k-points) on 16 vCPUs (AMD EPYC), summing to 5.0 min.", "r²SCAN single point with band energies (20 atoms, 36 k-points, bands at 1 k-point): 15 s on 4 vCPUs (AMD EPYC).", "HSE06 single point with band energies (20 atoms, 36 k-points, bands at 4 k-points): 42 s on 16 vCPUs (AMD EPYC).", "HSE06 single point, 3 runs (cell with vacuum): from 61 s (40 atoms, 6 k-points) to 97 s (60 atoms, 3 k-points) on 16 vCPUs (AMD EPYC), summing to 4.0 min.", "Together these used 9.1 vCPU-hours and 4 s of an H100.", "These runs were for 3 cuts of its faces together."]}}